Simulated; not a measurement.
{"series": "Ions by the loss of Cp from MCpH(CO)2, in the gas", "what_changes": "the central atom, M", "about": "These values are gathered from the members' own records, and the series may have further members that aren't given here. A pair of members is compared in the methods that have both. The methods disagree on it if two put it in opposite orders, each by more than any stated margin, and it's otherwise too close to tell if one is within that margin. Signs are counted likewise. A percentage is null where the mean size is within the margin. Agreement between methods doesn't show that they're right.", "quantities": [{"quantity": "the threshold at 0 K of dissociative attachment, with the electron on what is lost, in eV", "methods_and_checks": ["A threshold is the least energy that an electron has to bring for the parts at rest, with no barrier or resonance calculated, and a negative one means that the step gives out energy. Single points in PySCF, in a triple-zeta basis with diffuse functions (quadruple zeta for CCSD(T)), on ωB97X-D3(BJ) structures, with a shared spin–orbit shift and, unless the value is vertical, zero-point energy. A member may never have been made. Each ion has the lowest form that any start reached. Other isomers weren't searched for, and may lie lower. Thresholds of attachment aren't checked against measurements."], "members": [{"member": "e⁻ + MoCpH(CO)2 → MoH(CO)2 + Cp⁻", "note": "The triplet of MoCpH(CO)2 lies too close to its singlet to be sure of its spin.", "ωB97M-V": 2.57, "PBE0-D3(BJ)": 2.51, "r²SCAN-D4": 2.4, "B2GP-PLYP-D3(BJ)": 2.72}, {"member": "e⁻ + FeCpH(CO)2 → FeH(CO)2 + Cp⁻", "note": "The methods disagree on the spin of FeH(CO)2: the doublet is lower in r²SCAN-D4 and B2GP-PLYP-D3(BJ), by up to 0.33 eV. The relaxed FeH(CO)2 is taken as the quartet in every method. The double hybrid lies 0.67 eV outside the other functionals' range for this value. Either side may be wrong, as where one determinant describes a species badly. Its own record has more doubts.", "ωB97M-V": 2.17, "PBE0-D3(BJ)": 2.18, "r²SCAN-D4": 2.93, "B2GP-PLYP-D3(BJ)": 3.61}, {"member": "e⁻ + RuCpH(CO)2 → RuH(CO)2 + Cp⁻", "ωB97M-V": 2.74, "PBE0-D3(BJ)": 2.75, "r²SCAN-D4": 2.8, "B2GP-PLYP-D3(BJ)": 3.16}], "agreement": {"margin": 0.05, "all methods": {"on_each_member's_sign": {"agree": 3, "disagree": 0}, "on_each_pair's_order": {"agree": 1, "disagree": 2}}, "PBE0-D3(BJ) against ωB97M-V": {"on_each_member's_sign": {"agree": 3, "disagree": 0}, "on_each_pair's_order": {"agree": 3, "disagree": 0}, "mean_difference": -0.0133, "mean_absolute_difference_as_percent_of_the_mean_size": 1.1, "mean_absolute_difference_in_changes_between_members_as_percent_of_their_mean_size": 12.3}, "r²SCAN-D4 against ωB97M-V": {"on_each_member's_sign": {"agree": 3, "disagree": 0}, "on_each_pair's_order": {"agree": 1, "disagree": 2}, "mean_difference": 0.217, "mean_absolute_difference_as_percent_of_the_mean_size": 13.2, "mean_absolute_difference_in_changes_between_members_as_percent_of_their_mean_size": 163.2}, "B2GP-PLYP-D3(BJ) against ωB97M-V": {"on_each_member's_sign": {"agree": 3, "disagree": 0}, "on_each_pair's_order": {"agree": 1, "disagree": 2}, "mean_difference": 0.67, "mean_absolute_difference_as_percent_of_the_mean_size": 26.9, "mean_absolute_difference_in_changes_between_members_as_percent_of_their_mean_size": 226.3}}}, {"quantity": "the threshold at 0 K of dissociative ionisation, in eV", "methods_and_checks": ["A threshold is the least energy that an electron has to bring for the parts at rest, with no barrier or resonance calculated, and a negative one means that the step gives out energy. Single points in PySCF, in a triple-zeta basis with diffuse functions (quadruple zeta for CCSD(T)), on ωB97X-D3(BJ) structures, with a shared spin–orbit shift and, unless the value is vertical, zero-point energy. A member may never have been made. Each ion has the lowest form that any start reached. Other isomers weren't searched for, and may lie lower. The check that follows covers only the members that are marked as within it. On 16 measured thresholds of dissociative ionisation (of halomethanes, three hydrides and three carbonyls), ωB97M-V is off by a mean of 0.25 eV (2.1%), which passes the limit of 3% that was set beforehand, as do its trends."], "members": [{"member": "e⁻ + MoCpH(CO)2 → MoH(CO)2⁺ + Cp + 2 e⁻", "note": "The triplet of MoCpH(CO)2 lies too close to its singlet to be sure of its spin. The quintet of MoH(CO)2⁺ lies too close to its triplet to be sure of its spin.", "ωB97M-V": 11.63, "PBE0-D3(BJ)": 11.75, "r²SCAN-D4": 11.74, "B2GP-PLYP-D3(BJ)": 12.19}, {"member": "e⁻ + FeCpH(CO)2 → FeH(CO)2⁺ + Cp + 2 e⁻", "note": "The quintet of FeH(CO)2⁺ lies too close to its triplet to be sure of its spin. In the reference determinant of B2GP-PLYP-D3(BJ), FeH(CO)2⁺ is a mixture of spins (⟨S²⟩ is 2.18, against 2.00 for a pure triplet), which makes B2GP-PLYP-D3(BJ) less sure. Its own record has more doubts.", "ωB97M-V": 11.27, "PBE0-D3(BJ)": 11.37, "r²SCAN-D4": 12.16, "B2GP-PLYP-D3(BJ)": 12.62}, {"member": "e⁻ + RuCpH(CO)2 → RuH(CO)2⁺ + Cp + 2 e⁻", "ωB97M-V": 11.86, "PBE0-D3(BJ)": 11.92, "r²SCAN-D4": 11.94, "B2GP-PLYP-D3(BJ)": 12.41}], "agreement": {"margin": 0.05, "all methods": {"on_each_member's_sign": {"agree": 3, "disagree": 0}, "on_each_pair's_order": {"agree": 1, "disagree": 2}}, "PBE0-D3(BJ) against ωB97M-V": {"on_each_member's_sign": {"agree": 3, "disagree": 0}, "on_each_pair's_order": {"agree": 3, "disagree": 0}, "mean_difference": 0.0933, "mean_absolute_difference_as_percent_of_the_mean_size": 0.8, "mean_absolute_difference_in_changes_between_members_as_percent_of_their_mean_size": 10.2}, "r²SCAN-D4 against ωB97M-V": {"on_each_member's_sign": {"agree": 3, "disagree": 0}, "on_each_pair's_order": {"agree": 1, "disagree": 2}, "mean_difference": 0.36, "mean_absolute_difference_as_percent_of_the_mean_size": 3.1, "mean_absolute_difference_in_changes_between_members_as_percent_of_their_mean_size": 137.3}, "B2GP-PLYP-D3(BJ) against ωB97M-V": {"on_each_member's_sign": {"agree": 3, "disagree": 0}, "on_each_pair's_order": {"agree": 1, "disagree": 2}, "mean_difference": 0.82, "mean_absolute_difference_as_percent_of_the_mean_size": 7.1, "mean_absolute_difference_in_changes_between_members_as_percent_of_their_mean_size": 135.6}}}, {"quantity": "the threshold at 0 K of dissociative attachment, with the electron on what remains, in eV", "methods_and_checks": ["A threshold is the least energy that an electron has to bring for the parts at rest, with no barrier or resonance calculated, and a negative one means that the step gives out energy. Single points in PySCF, in a triple-zeta basis with diffuse functions (quadruple zeta for CCSD(T)), on ωB97X-D3(BJ) structures, with a shared spin–orbit shift and, unless the value is vertical, zero-point energy. A member may never have been made. Each ion has the lowest form that any start reached. Other isomers weren't searched for, and may lie lower. Thresholds of attachment aren't checked against measurements."], "members": [{"member": "e⁻ + MoCpH(CO)2 → MoH(CO)2⁻ + Cp", "note": "The methods disagree on the spin of MoH(CO)2⁻: the singlet is lower in B2GP-PLYP-D3(BJ), by up to 0.16 eV. The relaxed MoH(CO)2⁻ is taken as the triplet in every method. The triplet of MoCpH(CO)2 lies too close to its singlet to be sure of its spin.", "ωB97M-V": 2.83, "PBE0-D3(BJ)": 2.62, "r²SCAN-D4": 2.47, "B2GP-PLYP-D3(BJ)": 2.89}, {"member": "e⁻ + FeCpH(CO)2 → FeH(CO)2⁻ + Cp", "note": "The double hybrid lies 1.37 eV outside the other functionals' range for this value. Either side may be wrong, as where one determinant describes a species badly. In ωB97M-V, FeH(CO)2⁻ is a mixture of spins (⟨S²⟩ is 2.54, against 2.00 for a pure triplet), and no energy is corrected for that.", "ωB97M-V": 2.47, "PBE0-D3(BJ)": 2.21, "r²SCAN-D4": 2.43, "B2GP-PLYP-D3(BJ)": 3.84}, {"member": "e⁻ + RuCpH(CO)2 → RuH(CO)2⁻ + Cp", "ωB97M-V": 2.99, "PBE0-D3(BJ)": 2.81, "r²SCAN-D4": 2.65, "B2GP-PLYP-D3(BJ)": 2.8}], "agreement": {"margin": 0.05, "all methods": {"on_each_member's_sign": {"agree": 3, "disagree": 0}, "on_each_pair's_order": {"agree": 0, "disagree": 3}}, "PBE0-D3(BJ) against ωB97M-V": {"on_each_member's_sign": {"agree": 3, "disagree": 0}, "on_each_pair's_order": {"agree": 3, "disagree": 0}, "mean_difference": -0.217, "mean_absolute_difference_as_percent_of_the_mean_size": 7.8, "mean_absolute_difference_in_changes_between_members_as_percent_of_their_mean_size": 15.4}, "r²SCAN-D4 against ωB97M-V": {"on_each_member's_sign": {"agree": 3, "disagree": 0}, "on_each_pair's_order": {"agree": 2, "disagree": 0, "too_close_to_tell": 1}, "mean_difference": -0.247, "mean_absolute_difference_as_percent_of_the_mean_size": 8.9, "mean_absolute_difference_in_changes_between_members_as_percent_of_their_mean_size": 61.5}, "B2GP-PLYP-D3(BJ) against ωB97M-V": {"on_each_member's_sign": {"agree": 3, "disagree": 0}, "on_each_pair's_order": {"agree": 0, "disagree": 3}, "mean_difference": 0.413, "mean_absolute_difference_as_percent_of_the_mean_size": 19.5, "mean_absolute_difference_in_changes_between_members_as_percent_of_their_mean_size": 300.0}}}]}